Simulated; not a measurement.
{"material": "A free film of wurtzite (P6₃mc) GaN with (0001) faces, 4 layers of cations thick, in a 2×2 cell, at its crystal's own lattice, with 3 × (OH⁻ added on the polarisation's positive face and H⁺ added on its negative one) in the cell", "series": ["A free film of a compound in the phase wurtzite (P6₃mc) with (0001) faces, 4 layers of cations thick, in a 2×2 cell, at its crystal's own lattice, with 3 × (OH⁻ added on the polarisation's positive face and H⁺ added on its negative one) in the cell. What changes is the compound.", "A free film of wurtzite (P6₃mc) GaN with (0001) faces, 4 layers of cations thick, in a 2×2 cell, at its crystal's own lattice. What changes is what cancels the polarisation's bound charge.", "A free film of wurtzite (P6₃mc) GaN with (0001) faces, in a 2×2 cell, at its crystal's own lattice, with 3 × (OH⁻ added on the polarisation's positive face and H⁺ added on its negative one) in the cell. What changes is the thickness."], "method": "Plane-wave PAW DFT in VASP 6.6.1, with static nuclei and a 600 eV cutoff, on a neutral periodic film of Ga16N16H6O3 with 14 Å of vacuum and a dipole correction. It was cut from the crystal's r²SCAN+rVV10 structure (indexed on a cell of 3.185, 3.185 and 5.188 Å at 90.0°, 90.0° and 120.0°), with a face of 6.369 × 6.369 Å at 60.0°. Energies are on a 3×3 k-mesh. Levels are on a 3×3 one with Γ, which can miss a band's edge, and so are HSE06's energies, as differences from r²SCAN+rVV10's. One-shot HSE06 is HSE06's energy and levels on r²SCAN+rVV10's orbitals, without self-consistency. There is no vibrational energy, substrate or electrode. The learned potential PET-MAD, with an electrostatic term of ours, relaxed 1055 arrangements of a face on 1 cut of the crystal, with the inside held, and then 29 whole films. It also relaxed 4 starts made from the forms that like films take at another thickness or strain, in a smaller cell or in a like compound. With steps from PET-MAD, r²SCAN+rVV10 relaxed 4 structures, and this is the lowest that keeps the phase. The others ended +0.04, +0.09 and +0.19 eV from it. No larger cell was searched, and no other phase unless this film or a like one fell into it. Its cations were cut only as they can be in the face's smallest cell. Every atom was free, with no symmetry. The other functionals' values are single points on that structure and on its crystal's. By our own marks, a film keeps its phase if at most a twentieth of its middle layers' bonds break, as few are new, and as vectors they lie within 0.28 Å of the crystal's on average. A bond that moves by over 1.2 Å counts as broken.", "known_errors": ["We have no measured energy for this sort of ending.", "The crystals' ionisation energies in HSE06, one-shot or self-consistent, against 9 from photoemission on oxides and GaN: 7% off on average (our mark is 10%), and 3 are too large in size; the changes between them are 71% off (mark 50%), and 24 of 27 go the right way. This missed our marks.", "A search with twice the effort, from another seed, found a lower form, by over 0.02 J/m², in 3 of 34 films with an ending or moved ions that keep their phase. The largest gain was 0.09 J/m², or 8% of their mean surface energy.", "The records give the forms so found, but a film with no such start may have missed as much.", "With hydrogen on the faces, the levels depend on which of several nearly tied arrangements is lowest. In 33 of our first 94 watered films with several forms, those within 0.1 eV of each other differed by over 0.5 eV in the vacuum's step, and by up to 1.9 eV, or 30% of an ionisation energy.", "In PBEsol, Quantum ESPRESSO's energies for each area differ from VASP's by 1.1% on average, in 82 of our bare films.", "On average over the 22 of our bare GaN films that had both, one-shot HSE06 differs from self-consistent HSE06 by 0.2% in the energy for each area, +0.15 eV (+2.4%) in the ionisation energy and -0.00 eV (-0.1%) in the gap."], "doubts": ["Some of these results are doubtful; see the notes after them."], "thickness_at_the_crystal's_density_nm": 1.04, "r²SCAN+rVV10_phase": "Of the 48 bonds that its middle has as cut, it has broken 0, and it has made 0 new. As vectors they lie 0.16 Å from the crystal's. The coordination there is 4.0. So it keeps its phase.", "energies": {"about": "The film's energy over that of its crystal and the gases, for the area of its two faces, so it's their mean. The cell takes up 3 H2O, as free molecules at 0 K.", "surface_energy_J_per_m2": {"r²SCAN+rVV10": 0.314, "r²SCAN": 0.186, "PBEsol": 0.239, "LDA": 0.16, "one-shot HSE06": 0.289, "spread_as_percent_of_the_main_value": 49}, "the_compound's_usual_phase": "wurtzite (P6₃mc)", "the_film's_energy_over_that_phase's_crystal_and_the_gases_meV_per_cation": {"r²SCAN+rVV10": 86.0, "r²SCAN": 51.0, "PBEsol": 65.6, "LDA": 44.0, "one-shot HSE06": 79.2}, "energy_of_the_change_from_the_bare_film_eV": {"for": "each pair of charges", "r²SCAN+rVV10": -3.458, "r²SCAN": -3.34, "PBEsol": -2.997, "LDA": -3.224, "one-shot HSE06": -2.886, "methods_agree_on_the_sign": "yes"}}, "r²SCAN+rVV10_stress": {"about": "The film's stress beyond its crystal's, as the mean of its two faces. It's positive where a face would shrink, and x is along the cell's first axis.", "surface_stress_N_per_m": {"xx": 1.88, "yy": 1.32, "xy": 0.01}}, "r²SCAN+rVV10_polarisation": {"the_crystal's_bound_charge_by_formal_charges": "2.96 e on each face of the cell (135 μC/cm²), positive on the top", "opposite_charge_of_the_moved_ions_e": 3, "cations'_mean_shift_against_the_anions_along_x_y_and_the_normal_A": {"in_the_crystal": [0.0, 0.0, 0.64], "in_the_film's_middle": [-0.001, 0.0, 0.646]}, "about_that_shift": "The film's is the crystal's, plus the mean change in each middle cation's offset from the centre of the 5 anions that are its nearest in the unstrained crystal.", "that_shift_in_the_middle_along_the_crystal's_as_percent_of_it": 101}, "levels_eV": {"the_top's_vacuum_over_the_bottom's": {"r²SCAN+rVV10": 0.69, "r²SCAN": 0.7, "PBEsol": 0.69, "LDA": 0.69}, "about_the_edges": "Against the vacuum beside each face. The film's own edges are its last filled and first empty levels, wherever in the film they lie. The crystal's edges are those of the bulk, placed by the mean potential at the middle layers' cations, so they leave out surface states and confinement.", "the_film's_own_edges": {"r²SCAN+rVV10": {"top": {"ionisation_energy": 5.12, "electron_affinity": 2.83}, "bottom": {"ionisation_energy": 4.43, "electron_affinity": 2.13}, "gap": 2.3}, "one-shot HSE06": {"top": {"ionisation_energy": 5.69, "electron_affinity": 2.54}, "bottom": {"ionisation_energy": 5.0, "electron_affinity": 1.85}, "gap": 3.15}}, "the_crystal's_edges": {"r²SCAN+rVV10": {"top": {"ionisation_energy": 5.02, "electron_affinity": 2.74}, "bottom": {"ionisation_energy": 4.33, "electron_affinity": 2.04}, "gap": 2.28}, "one-shot HSE06": {"top": {"ionisation_energy": 5.57, "electron_affinity": 2.41}, "bottom": {"ionisation_energy": 4.88, "electron_affinity": 1.72}, "gap": 3.16}}}, "r²SCAN+rVV10_structure": {"about": "Coordinations are Hoppe's effective ones, with their weighted bond lengths. An anion's charge is Bader's, with its hydrogens'. A face's anions are those down to 1.2 Å under its outer layer of cations.", "space_group_within_0.05_A": "P1", "its_cut_leaves_two_like_faces": false, "the_crystal": {"coordination": 4.0, "bond_A": 1.949, "bader_charge_e": 1.62, "anions": ["8 N on 4 cations at 1.95 Å, -1.62 e"]}, "layers_of_cations_from_the_top": {"coordination": [4.5, 4.0, 4.0, 4.0], "bond_A": [2.003, 1.939, 1.95, 1.937], "bader_charge_e": [1.74, 1.66, 1.62, 1.63]}, "spacings_between_them_A": [2.812, 2.586, 2.599], "their_changes_from_the_crystal's_percent": [8.4, -0.3, 0.2], "each_face's_anions_and_any_foreign_ones_inside": {"top": ["2 N on 4 cations at 1.97 Å, -1.59 e", "1 NH on 3 cations at 2.05 Å, -1.05 e", "1 NH2 on 2 cations at 2.06 Å, -0.54 e", "2 O on 3 cations at 1.99 Å, -1.30 e", "1 O on 4 cations at 2.06 Å, -1.32 e"], "bottom": ["1 N on 3 cations at 1.88 Å, -1.60 e", "3 NH on 3 cations at 1.96 Å, -1.10 e"]}, "cell_A": [[6.369, 0.0, 0.0], [3.185, 5.516, 0.0], [0.0, 0.0, 25.7]], "fractional_positions": {"H": "0.0841 0.7644 0.7271; 0.5354 0.4923 0.7232; 0.9157 0.0545 0.7224; 0.8333 0.8359 0.2738; 0.3299 0.3402 0.2732; 0.3301 0.8348 0.2729", "N": "0.0263 0.9037 0.7013; 0.5134 0.5069 0.6838; 0.1483 0.1845 0.6220; 0.6735 0.1696 0.6069; 0.3263 0.8398 0.5156; 0.3269 0.3349 0.5135; 0.8348 0.3388 0.5125; 0.8347 0.8360 0.5108; 0.6604 0.6732 0.4122; 0.6621 0.1720 0.4121; 0.1662 0.6696 0.4120; 0.1659 0.1685 0.4115; 0.8303 0.8377 0.3136; 0.3310 0.3366 0.3129; 0.3309 0.8376 0.3126; 0.8303 0.3380 0.3107", "O": "0.5252 0.9942 0.6883; 0.1453 0.6533 0.6120; 0.6838 0.6794 0.6079", "Ga": "0.3297 0.8643 0.6637; 0.3703 0.3124 0.6457; 0.8194 0.8678 0.6441; 0.7987 0.3619 0.6360; 0.1614 0.1722 0.5440; 0.1619 0.6668 0.5389; 0.6658 0.6745 0.5347; 0.6658 0.1697 0.5342; 0.3286 0.8403 0.4387; 0.3291 0.3348 0.4379; 0.8330 0.3375 0.4367; 0.8304 0.8377 0.4360; 0.1655 0.6702 0.3374; 0.6696 0.6574 0.3359; 0.6704 0.1786 0.3359; 0.1505 0.1770 0.3354"}}, "notes_on_the_results": {"doubts": ["The bare film leaves this phase, so the energy of the change from it includes that, and is only rough. "]}, "run_times": ["a crystal's r²SCAN+rVV10 relaxation in VASP, with steps from PET-MAD, 4 runs (2 to 4 atoms): 209 to 715 s each on 8 vCPUs (AMD EPYC).", "a search of the faces with the learned potential PET-MAD, 5 runs (8 to 41 atoms): 57 to 513 s each on 16 vCPUs (AMD EPYC, Intel Xeon).", "a film's r²SCAN+rVV10 relaxation in VASP, with steps from PET-MAD, 4 runs (41 atoms): 601 to 829 s each on 16 vCPUs (AMD EPYC, Intel Xeon).", "relaxations with the learned potential PET-MAD, 4 runs (8 to 41 atoms): 26 to 47 s each on 8 vCPUs (AMD EPYC, Intel Xeon).", "a film's single points in VASP, in r²SCAN+rVV10, r²SCAN, PBEsol and the LDA, with Bader's charges by critic2 (41 atoms): 837 s on 16 vCPUs (Intel Xeon).", "a film's one-shot HSE06 single point in VASP, after one in r²SCAN+rVV10 (41 atoms): 868 s on 16 vCPUs (AMD EPYC).", "a crystal's single points in VASP, in r²SCAN+rVV10, r²SCAN, PBEsol and the LDA, with Bader's charges by critic2 (16 atoms): 402 s on 16 vCPUs (AMD EPYC).", "a crystal's one-shot HSE06 single point in VASP, after one in r²SCAN+rVV10 (16 atoms): 633 s on 16 vCPUs (AMD EPYC).", "a crystal's single points in VASP, in r²SCAN+rVV10, r²SCAN, PBEsol and the LDA, with Bader's charges by critic2, 2 runs (4 atoms): 160 to 286 s each on 8 vCPUs (AMD EPYC).", "a crystal's one-shot HSE06 single point in VASP, after one in r²SCAN+rVV10, 2 runs (4 atoms): 238 to 320 s each on 8 vCPUs (AMD EPYC).", "a film's r²SCAN+rVV10 relaxation in VASP, with steps from PET-MAD, 4 runs (8 atoms): 278 to 1,892 s each on 8 vCPUs (Intel Xeon).", "a film's single points in VASP, in r²SCAN+rVV10, r²SCAN, PBEsol and the LDA, with Bader's charges by critic2 (8 atoms): 190 s on 8 vCPUs (Intel Xeon).", "a film's one-shot HSE06 single point in VASP, after one in r²SCAN+rVV10 (8 atoms): 276 s on 8 vCPUs (Intel Xeon).", "a film's HSE06 single point in VASP, after one in r²SCAN+rVV10 (8 atoms): 1,167 s on 16 vCPUs (AMD EPYC).", "a crystal's HSE06 single point in VASP, after one in r²SCAN+rVV10 (4 atoms): 1,598 s on 32 vCPUs (AMD EPYC).", "a crystal's r²SCAN+rVV10 relaxation in VASP, with steps from PET-MAD (8 atoms): 533 s on 16 vCPUs (AMD EPYC).", "a molecule's r²SCAN+rVV10 relaxation in VASP, and its single points in the other functionals (3 atoms): 457 s on 16 vCPUs (AMD EPYC)."]}